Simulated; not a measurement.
{"formula": "Ac6CdGe2S14", "space_group": "P3", "property": "orbital make-up of the electronic states", "method": {"name": "r²SCAN+rVV10, with Löwdin's projections of the states", "program": "our DFT code", "known_error": "In our tests on 61 crystals, our DFT code and VASP agreed within 0.05 eV on a centre and 1 point on a share nine times in ten, but another choice of orbitals often changes a share by 10 to 60% of itself, and typically moves a centre by 0.1 eV, or by 0.3 for an early metal's d and 0.7 for a metal's p."}, "notes": ["Our DFT code projects the states on free atoms' orbitals, made orthogonal by Löwdin's method, and our own script averages over energy, so counts and shares are approximate.", "A shell's centre is the mean energy of the middle 80% of its filled states, over all its element's atoms, and its marks are the means around their 10% and 90% points. Its count includes its share of the bonds, so a formally empty shell has one too.", "In our tests against measurement (in arXiv:1505.05245 and arXiv:2007.11150), r²SCAN put the d states of Zn and Cd 1.6 to 3.2 eV too high.", "Energies are from the valence-band top, and states are counted down to −12 eV, or −17 for Cd 4d, Ac 6d, Ge 4s, Ge 4p and S 3p. A shell may have gaps between its marks, so its centre is a mean and needn't be a level. Weight in a distant band can pull a mark far out, and the centre too.", "The shares of the highest filled and the lowest empty state are means over any states that are degenerate with them. Those within 0.3 eV can differ, since a flatter band nearby can outweigh that state.", "The rest of the states lies in shells that aren't named, such as most elements' outer s, or in no orbital, as between the atoms. Most metals' empty p shells aren't projected on, so their neighbours' counts and shares take in part of that weight.", "The d shell of Ac is wide enough to take in part of the neighbours' states, so its weight in the filled states can be too high.", "The f shell of Ac is empty in the free atom, so its count is mixed in from other states, and its weight in the filled states depends much on the projection.", "r²SCAN puts the empty f levels of Ac too low, so their share of the lowest empty states can be too high.", "The values leave out spin–orbit coupling.", "The remaining notes are on the crystal's structure and ground state.", "The gap in r²SCAN+rVV10 is typically 20 to 30% too narrow, by our tests."], "structure": {"cell": {"a": 10.712, "c": 5.915}, "sites": [["Cd", "1a", 0, 0, 0.0029], ["Ac", "3d", 0.1216, 0.3574, 0.2514], ["Ac", "3d", 0.3579, 0.2348, 0.7429], ["Ge", "1b", "1/3", "2/3", 0.6703], ["Ge", "1c", "2/3", "1/3", 0.1602], ["S", "1b", "1/3", "2/3", 0.039], ["S", "1c", "2/3", "1/3", 0.53], ["S", "3d", 0.0853, 0.2494, 0.7656], ["S", "3d", 0.1148, 0.5914, 0.5257], ["S", "3d", 0.2488, 0.1658, 0.2472], ["S", "3d", 0.5238, 0.1141, 0.0188]], "relaxed_in": "r²SCAN+rVV10", "starting_structure": "a guess, made by putting other elements into another crystal's structure, and relaxing or resizing it with learned potentials"}, "values": {"filled_shells": {"Cd 4d": {"electrons_per_atom": 10.0, "centre_eV": -7.59, "lower_mark_eV": -7.7, "upper_mark_eV": -7.5}, "Ac 6d": {"electrons_per_atom": 1.8, "centre_eV": null, "lower_mark_eV": null, "upper_mark_eV": -1.0}, "Ac 5f": {"electrons_per_atom": 0.5, "centre_eV": -2.58, "lower_mark_eV": -10.5, "upper_mark_eV": -0.5}, "Ge 4s": {"electrons_per_atom": 1.2, "centre_eV": -9.74, "lower_mark_eV": -14.3, "upper_mark_eV": -6.6}, "Ge 4p": {"electrons_per_atom": 2.2, "centre_eV": null, "lower_mark_eV": null, "upper_mark_eV": -2.8}, "S 3p": {"electrons_per_atom": 4.6, "centre_eV": -1.83, "lower_mark_eV": -4.3, "upper_mark_eV": -0.5}}, "shares_within_0.3_eV_of_the_valence_band_top_percent": {"S 3p": 89, "Ac 5f": 4, "Ac 6d": 3, "Cd 4d": 1, "the rest": 3}, "shares_within_0.3_eV_of_the_conduction_band_bottom_percent": {"Ac 6d": 39, "S 3p": 23, "Ge 4s": 19, "Ac 5f": 7, "Ge 4p": 1, "the rest": 11}, "shares_of_the_highest_filled_state_percent": {"S 3p": 91, "Ac 6d": 3, "Cd 4d": 2, "Ac 5f": 2, "the rest": 3}, "shares_of_the_lowest_empty_state_percent": {"Ac 6d": 77, "Ac 5f": 5, "Ge 4p": 3, "S 3p": 3, "the rest": 12}}, "ground_state": {"method": "r²SCAN+rVV10", "program": "our DFT code", "energy_above_hull_meV_per_atom": 0, "magnetic_order": "none"}, "notes_on_the_results": {"notes": ["Part of Ac 6d lies far down, among the s bands, which pull its lower mark down to −12.0 eV, and can pull its centre too, which comes out at −3.79 eV, so neither is given as a value.", "Part of Ge 4p lies far down, among the s bands, which pull its lower mark down to −12.5 eV, and can pull its centre too, which comes out at −6.17 eV, so neither is given as a value."]}, "run_times": {"this_property": ["Our DFT code, r²SCAN+rVV10 single point with density of states (23 atoms, 45 k-points, 360-point k-mesh for the density of states): 3.5 min on 16 vCPUs (Intel Xeon)."]}}